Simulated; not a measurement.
{"series": "Ions by the loss of Br from SiFₙBrI, in the gas", "what_changes": "the number of F ligands, n", "about": "These values are gathered from the members' own records, and the series may have further members that aren't given here. A pair of members is compared in the methods that have both. The methods disagree on it if two put it in opposite orders, each by more than any stated margin, and it's otherwise too close to tell if one is within that margin. Signs are counted likewise. A percentage is null where the mean size is within the margin. Agreement between methods doesn't show that they're right.", "quantities": [{"quantity": "the threshold at 0 K of dissociative attachment, with the electron on what is lost, in eV", "methods_and_checks": ["A threshold is the least energy that an electron has to bring for the parts at rest, with no barrier or resonance calculated, and a negative one means that the step gives out energy. Single points in PySCF, in a triple-zeta basis with diffuse functions (quadruple zeta for CCSD(T)), on ωB97X-D3(BJ) structures, with a shared spin–orbit shift and, unless the value is vertical, zero-point energy. A member may never have been made. Each ion has the lowest form that any start reached. Other isomers weren't searched for, and may lie lower. Thresholds of attachment aren't checked against measurements."], "members": [{"member": "e⁻ + SiBrI → SiI + Br⁻", "ωB97M-V": 0.39, "PBE0-D3(BJ)": 0.35, "r²SCAN-D4": 0.31, "B2GP-PLYP-D3(BJ)": 0.34, "CCSD(T)": 0.27}, {"member": "e⁻ + SiFBrI → SiFI + Br⁻", "ωB97M-V": -1.27, "PBE0-D3(BJ)": -0.92, "r²SCAN-D4": -0.85, "B2GP-PLYP-D3(BJ)": -1.06, "CCSD(T)": -1.18}, {"member": "e⁻ + SiF2BrI → SiF2I + Br⁻", "ωB97M-V": 0.77, "PBE0-D3(BJ)": 0.67, "r²SCAN-D4": 0.61, "B2GP-PLYP-D3(BJ)": 0.72, "CCSD(T)": 0.75}], "agreement": {"margin": 0.05, "all methods": {"on_each_member's_sign": {"agree": 3, "disagree": 0}, "on_each_pair's_order": {"agree": 3, "disagree": 0}}, "PBE0-D3(BJ) against ωB97M-V": {"on_each_member's_sign": {"agree": 3, "disagree": 0}, "on_each_pair's_order": {"agree": 3, "disagree": 0}, "mean_difference": 0.07, "mean_absolute_difference_as_percent_of_the_mean_size": 20.2, "mean_absolute_difference_in_changes_between_members_as_percent_of_their_mean_size": 22.1}, "r²SCAN-D4 against ωB97M-V": {"on_each_member's_sign": {"agree": 3, "disagree": 0}, "on_each_pair's_order": {"agree": 3, "disagree": 0}, "mean_difference": 0.06, "mean_absolute_difference_as_percent_of_the_mean_size": 27.2, "mean_absolute_difference_in_changes_between_members_as_percent_of_their_mean_size": 28.4}, "B2GP-PLYP-D3(BJ) against ωB97M-V": {"on_each_member's_sign": {"agree": 3, "disagree": 0}, "on_each_pair's_order": {"agree": 3, "disagree": 0}, "mean_difference": 0.0367, "mean_absolute_difference_as_percent_of_the_mean_size": 12.8, "mean_absolute_difference_in_changes_between_members_as_percent_of_their_mean_size": 12.7}, "CCSD(T) against ωB97M-V": {"on_each_member's_sign": {"agree": 3, "disagree": 0}, "on_each_pair's_order": {"agree": 3, "disagree": 0}, "mean_difference": -0.0167, "mean_absolute_difference_as_percent_of_the_mean_size": 9.5, "mean_absolute_difference_in_changes_between_members_as_percent_of_their_mean_size": 10.3}}}, {"quantity": "the threshold at 0 K of dissociative ionisation, in eV", "methods_and_checks": ["A threshold is the least energy that an electron has to bring for the parts at rest, with no barrier or resonance calculated, and a negative one means that the step gives out energy. Single points in PySCF, in a triple-zeta basis with diffuse functions (quadruple zeta for CCSD(T)), on ωB97X-D3(BJ) structures, with a shared spin–orbit shift and, unless the value is vertical, zero-point energy. A member may never have been made. Each ion has the lowest form that any start reached. Other isomers weren't searched for, and may lie lower. The check that follows covers only the members that are marked as within it. On 16 measured thresholds of dissociative ionisation (of halomethanes, three hydrides and three carbonyls), ωB97M-V is off by a mean of 0.25 eV (2.1%), which passes the limit of 3% that was set beforehand, as do its trends."], "members": [{"member": "e⁻ + SiBrI → SiI⁺ + Br + 2 e⁻", "ωB97M-V": 10.7, "PBE0-D3(BJ)": 10.94, "r²SCAN-D4": 10.99, "B2GP-PLYP-D3(BJ)": 10.73, "CCSD(T)": 10.71}, {"member": "e⁻ + SiFBrI → SiFI⁺ + Br + 2 e⁻", "ωB97M-V": 11.43, "PBE0-D3(BJ)": 11.66, "r²SCAN-D4": 11.69, "B2GP-PLYP-D3(BJ)": 11.51, "CCSD(T)": 11.51}, {"member": "e⁻ + SiF2BrI → SiF2I⁺ + Br + 2 e⁻", "ωB97M-V": 12.06, "PBE0-D3(BJ)": 12.16, "r²SCAN-D4": 12.19, "B2GP-PLYP-D3(BJ)": 12.04, "CCSD(T)": 12.08}], "agreement": {"margin": 0.05, "all methods": {"on_each_member's_sign": {"agree": 3, "disagree": 0}, "on_each_pair's_order": {"agree": 3, "disagree": 0}}, "PBE0-D3(BJ) against ωB97M-V": {"on_each_member's_sign": {"agree": 3, "disagree": 0}, "on_each_pair's_order": {"agree": 3, "disagree": 0}, "mean_difference": 0.19, "mean_absolute_difference_as_percent_of_the_mean_size": 1.7, "mean_absolute_difference_in_changes_between_members_as_percent_of_their_mean_size": 10.3}, "r²SCAN-D4 against ωB97M-V": {"on_each_member's_sign": {"agree": 3, "disagree": 0}, "on_each_pair's_order": {"agree": 3, "disagree": 0}, "mean_difference": 0.227, "mean_absolute_difference_as_percent_of_the_mean_size": 2.0, "mean_absolute_difference_in_changes_between_members_as_percent_of_their_mean_size": 11.8}, "B2GP-PLYP-D3(BJ) against ωB97M-V": {"on_each_member's_sign": {"agree": 3, "disagree": 0}, "on_each_pair's_order": {"agree": 3, "disagree": 0}, "mean_difference": 0.03, "mean_absolute_difference_as_percent_of_the_mean_size": 0.4, "mean_absolute_difference_in_changes_between_members_as_percent_of_their_mean_size": 7.4}, "CCSD(T) against ωB97M-V": {"on_each_member's_sign": {"agree": 3, "disagree": 0}, "on_each_pair's_order": {"agree": 3, "disagree": 0}, "mean_difference": 0.0367, "mean_absolute_difference_as_percent_of_the_mean_size": 0.3, "mean_absolute_difference_in_changes_between_members_as_percent_of_their_mean_size": 5.1}}}, {"quantity": "the threshold at 0 K of dissociative attachment, with the electron on what remains, in eV", "methods_and_checks": ["A threshold is the least energy that an electron has to bring for the parts at rest, with no barrier or resonance calculated, and a negative one means that the step gives out energy. Single points in PySCF, in a triple-zeta basis with diffuse functions (quadruple zeta for CCSD(T)), on ωB97X-D3(BJ) structures, with a shared spin–orbit shift and, unless the value is vertical, zero-point energy. A member may never have been made. Each ion has the lowest form that any start reached. Other isomers weren't searched for, and may lie lower. Thresholds of attachment aren't checked against measurements."], "members": [{"member": "e⁻ + SiBrI → SiI⁻ + Br", "ωB97M-V": 2.2, "PBE0-D3(BJ)": 2.04, "r²SCAN-D4": 2.01, "B2GP-PLYP-D3(BJ)": 2.13, "CCSD(T)": 2.02}, {"member": "e⁻ + SiFBrI → SiFI⁻ + Br", "ωB97M-V": 0.88, "PBE0-D3(BJ)": 1.06, "r²SCAN-D4": 1.16, "B2GP-PLYP-D3(BJ)": 1.04, "CCSD(T)": 0.93}, {"member": "e⁻ + SiF2BrI → SiF2I⁻ + Br", "ωB97M-V": 0.99, "PBE0-D3(BJ)": 1.17, "r²SCAN-D4": 1.27, "B2GP-PLYP-D3(BJ)": 1.15, "CCSD(T)": 1.13}], "agreement": {"margin": 0.05, "all methods": {"on_each_member's_sign": {"agree": 3, "disagree": 0}, "on_each_pair's_order": {"agree": 3, "disagree": 0}}, "PBE0-D3(BJ) against ωB97M-V": {"on_each_member's_sign": {"agree": 3, "disagree": 0}, "on_each_pair's_order": {"agree": 3, "disagree": 0}, "mean_difference": 0.0667, "mean_absolute_difference_as_percent_of_the_mean_size": 12.8, "mean_absolute_difference_in_changes_between_members_as_percent_of_their_mean_size": 25.8}, "r²SCAN-D4 against ωB97M-V": {"on_each_member's_sign": {"agree": 3, "disagree": 0}, "on_each_pair's_order": {"agree": 3, "disagree": 0}, "mean_difference": 0.123, "mean_absolute_difference_as_percent_of_the_mean_size": 18.4, "mean_absolute_difference_in_changes_between_members_as_percent_of_their_mean_size": 35.6}, "B2GP-PLYP-D3(BJ) against ωB97M-V": {"on_each_member's_sign": {"agree": 3, "disagree": 0}, "on_each_pair's_order": {"agree": 3, "disagree": 0}, "mean_difference": 0.0833, "mean_absolute_difference_as_percent_of_the_mean_size": 9.6, "mean_absolute_difference_in_changes_between_members_as_percent_of_their_mean_size": 17.4}, "CCSD(T) against ωB97M-V": {"on_each_member's_sign": {"agree": 3, "disagree": 0}, "on_each_pair's_order": {"agree": 3, "disagree": 0}, "mean_difference": 0.00333, "mean_absolute_difference_as_percent_of_the_mean_size": 9.1, "mean_absolute_difference_in_changes_between_members_as_percent_of_their_mean_size": 24.2}}}]}